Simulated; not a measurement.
{"series": "decomposition of an adsorbed fragment, as the crystal changes (reaction: SnH₂* → SnH* + H*; face: (001)-2×1; cover of the other sites: none; site: neighbouring atoms of two dimers in one row, bridged)", "what_changes": "the crystal", "about": "These values are gathered from the members' own records, and the series may have further members that aren't given here. A pair of members is compared in the methods that have both. The methods disagree on it if two put it in opposite orders, each by more than any stated margin, and it's otherwise too close to tell if one is within that margin. Signs are counted likewise. A percentage is null where the mean size is within the margin. Agreement between methods doesn't show that they're right.", "quantities": [{"quantity": "the barrier from the lowest earlier minimum on the surface to the saddle, in eV", "methods_and_checks": ["Plane-wave PAW DFT on slabs in the DFT code, with no zero-point terms. A learned potential proposed the structures, r²SCAN+rVV10 converged them, and any other method is a single point on those. This sort of step missed our check against measurements. Against a barrier that we estimated from the measured lifetime of SiH₃ on Si(001) and an assumed prefactor, with zero-point terms added and the lowest of our mechanisms, r²SCAN+rVV10 was 0.34 eV too low (36% of its size). On the same structures the error was 0.34 eV (37%) in HSE06-D3(BJ), 0.53 eV (56%) in rev-vdW-DF2, 0.40 eV (43%) in RPBE. RPBE has no dispersion term, so can put a state that dispersion binds, as it does a large adsorbed molecule, far too high. The methods' agreement is therefore also counted without it."], "members": [{"member": "Ge, bridging neighbouring atoms of two dimers in one row (Ge and Ge)", "note": "Its own record lists a doubt.", "r²SCAN+rVV10": 0.6, "HSE06-D3(BJ)": 0.69, "rev-vdW-DF2": 0.56, "RPBE": 0.63}, {"member": "Si, bridging neighbouring atoms of two dimers in one row (Si and Si)", "note": "Its own record lists a doubt.", "r²SCAN+rVV10": 0.58, "HSE06-D3(BJ)": 0.59, "rev-vdW-DF2": 0.3, "RPBE": 0.37}], "agreement": {"margin": 0.03, "all methods but RPBE": {"on_each_member's_sign": {"agree": 2, "disagree": 0}, "on_each_pair's_order": {"agree": 0, "disagree": 0, "too_close_to_tell": 1}}, "all methods": {"on_each_member's_sign": {"agree": 2, "disagree": 0}, "on_each_pair's_order": {"agree": 0, "disagree": 0, "too_close_to_tell": 1}}, "HSE06-D3(BJ) against r²SCAN+rVV10": {"on_each_member's_sign": {"agree": 2, "disagree": 0}, "on_each_pair's_order": {"agree": 0, "disagree": 0, "too_close_to_tell": 1}, "mean_difference": 0.05, "mean_absolute_difference_as_percent_of_the_mean_size": 8.5, "mean_absolute_difference_in_changes_between_members_as_percent_of_their_mean_size": null}, "rev-vdW-DF2 against r²SCAN+rVV10": {"on_each_member's_sign": {"agree": 2, "disagree": 0}, "on_each_pair's_order": {"agree": 0, "disagree": 0, "too_close_to_tell": 1}, "mean_difference": -0.16, "mean_absolute_difference_as_percent_of_the_mean_size": 27.1, "mean_absolute_difference_in_changes_between_members_as_percent_of_their_mean_size": null}, "RPBE against r²SCAN+rVV10": {"on_each_member's_sign": {"agree": 2, "disagree": 0}, "on_each_pair's_order": {"agree": 0, "disagree": 0, "too_close_to_tell": 1}, "mean_difference": -0.09, "mean_absolute_difference_as_percent_of_the_mean_size": 20.3, "mean_absolute_difference_in_changes_between_members_as_percent_of_their_mean_size": null}}}, {"quantity": "the largest rise on the whole way from the reactants to the products, any desorption included, in eV", "methods_and_checks": ["Plane-wave PAW DFT on slabs in the DFT code, with no zero-point terms. A learned potential proposed the structures, r²SCAN+rVV10 converged them, and any other method is a single point on those. This sort of step missed our check against measurements. Against a barrier that we estimated from the measured lifetime of SiH₃ on Si(001) and an assumed prefactor, with zero-point terms added and the lowest of our mechanisms, r²SCAN+rVV10 was 0.34 eV too low (36% of its size). On the same structures the error was 0.34 eV (37%) in HSE06-D3(BJ), 0.53 eV (56%) in rev-vdW-DF2, 0.40 eV (43%) in RPBE. RPBE has no dispersion term, so can put a state that dispersion binds, as it does a large adsorbed molecule, far too high. The methods' agreement is therefore also counted without it."], "members": [{"member": "Ge, bridging neighbouring atoms of two dimers in one row (Ge and Ge)", "note": "Its own record lists a doubt.", "r²SCAN+rVV10": 0.6, "HSE06-D3(BJ)": 0.69, "rev-vdW-DF2": 0.56, "RPBE": 0.63}, {"member": "Si, bridging neighbouring atoms of two dimers in one row (Si and Si)", "note": "Its own record lists a doubt.", "r²SCAN+rVV10": 0.58, "HSE06-D3(BJ)": 0.59, "rev-vdW-DF2": 0.3, "RPBE": 0.37}], "agreement": {"margin": 0.03, "all methods but RPBE": {"on_each_member's_sign": {"agree": 2, "disagree": 0}, "on_each_pair's_order": {"agree": 0, "disagree": 0, "too_close_to_tell": 1}}, "all methods": {"on_each_member's_sign": {"agree": 2, "disagree": 0}, "on_each_pair's_order": {"agree": 0, "disagree": 0, "too_close_to_tell": 1}}, "HSE06-D3(BJ) against r²SCAN+rVV10": {"on_each_member's_sign": {"agree": 2, "disagree": 0}, "on_each_pair's_order": {"agree": 0, "disagree": 0, "too_close_to_tell": 1}, "mean_difference": 0.05, "mean_absolute_difference_as_percent_of_the_mean_size": 8.5, "mean_absolute_difference_in_changes_between_members_as_percent_of_their_mean_size": null}, "rev-vdW-DF2 against r²SCAN+rVV10": {"on_each_member's_sign": {"agree": 2, "disagree": 0}, "on_each_pair's_order": {"agree": 0, "disagree": 0, "too_close_to_tell": 1}, "mean_difference": -0.16, "mean_absolute_difference_as_percent_of_the_mean_size": 27.1, "mean_absolute_difference_in_changes_between_members_as_percent_of_their_mean_size": null}, "RPBE against r²SCAN+rVV10": {"on_each_member's_sign": {"agree": 2, "disagree": 0}, "on_each_pair's_order": {"agree": 0, "disagree": 0, "too_close_to_tell": 1}, "mean_difference": -0.09, "mean_absolute_difference_as_percent_of_the_mean_size": 20.3, "mean_absolute_difference_in_changes_between_members_as_percent_of_their_mean_size": null}}}, {"quantity": "the reaction energy, in eV", "methods_and_checks": ["Plane-wave PAW DFT on slabs in the DFT code, with no zero-point terms. A learned potential proposed the structures, r²SCAN+rVV10 converged them, and any other method is a single point on those. This sort of step missed our check against measurements. Against a barrier that we estimated from the measured lifetime of SiH₃ on Si(001) and an assumed prefactor, with zero-point terms added and the lowest of our mechanisms, r²SCAN+rVV10 was 0.34 eV too low (36% of its size). On the same structures the error was 0.34 eV (37%) in HSE06-D3(BJ), 0.53 eV (56%) in rev-vdW-DF2, 0.40 eV (43%) in RPBE. RPBE has no dispersion term, so can put a state that dispersion binds, as it does a large adsorbed molecule, far too high. The methods' agreement is therefore also counted without it."], "members": [{"member": "Ge, bridging neighbouring atoms of two dimers in one row (Ge and Ge)", "note": "Its own record lists a doubt.", "r²SCAN+rVV10": -0.85, "HSE06-D3(BJ)": -0.87, "rev-vdW-DF2": -0.81, "RPBE": -0.67}, {"member": "Si, bridging neighbouring atoms of two dimers in one row (Si and Si)", "note": "Its own record lists a doubt.", "r²SCAN+rVV10": -0.88, "HSE06-D3(BJ)": -0.86, "rev-vdW-DF2": -1.1, "RPBE": -0.95}], "agreement": {"margin": 0.03, "all methods but RPBE": {"on_each_member's_sign": {"agree": 2, "disagree": 0}, "on_each_pair's_order": {"agree": 0, "disagree": 0, "too_close_to_tell": 1}}, "all methods": {"on_each_member's_sign": {"agree": 2, "disagree": 0}, "on_each_pair's_order": {"agree": 0, "disagree": 0, "too_close_to_tell": 1}}, "HSE06-D3(BJ) against r²SCAN+rVV10": {"on_each_member's_sign": {"agree": 2, "disagree": 0}, "on_each_pair's_order": {"agree": 0, "disagree": 0, "too_close_to_tell": 1}, "mean_difference": 0.0, "mean_absolute_difference_as_percent_of_the_mean_size": 2.3, "mean_absolute_difference_in_changes_between_members_as_percent_of_their_mean_size": 133.3}, "rev-vdW-DF2 against r²SCAN+rVV10": {"on_each_member's_sign": {"agree": 2, "disagree": 0}, "on_each_pair's_order": {"agree": 0, "disagree": 0, "too_close_to_tell": 1}, "mean_difference": -0.09, "mean_absolute_difference_as_percent_of_the_mean_size": 15.0, "mean_absolute_difference_in_changes_between_members_as_percent_of_their_mean_size": 866.7}, "RPBE against r²SCAN+rVV10": {"on_each_member's_sign": {"agree": 2, "disagree": 0}, "on_each_pair's_order": {"agree": 0, "disagree": 0, "too_close_to_tell": 1}, "mean_difference": 0.055, "mean_absolute_difference_as_percent_of_the_mean_size": 14.5, "mean_absolute_difference_in_changes_between_members_as_percent_of_their_mean_size": 833.3}}}]}